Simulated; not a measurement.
{"formula": "NbVGa", "space_group": "Imma", "property": "magnetic ground state among collinear orders", "method": {"name": "r²SCAN", "program": "dft", "known_error": "On metals of V to Ni other than oxides and halides in our tests, it told rightly whether a magnet has a net moment or is an antiferromagnet in 82 of 96, made strong magnets' net moments 14% too large on average, and gave moments to 13 of 22 that have no magnetic order. Its competing phases and elements may have used any of our builds. Put on one zero, their energies agreed within 0.13 meV per atom in nine of ten, but about one magnetic run in fifty ended in another state."}, "notes": ["The moments are spins alone, and a site's is that within a sphere whose radius is about 0.4 of its atom's shortest bond.", "Plain r²SCAN's moments in the antiferromagnetic metals that we tested were about right where the measured ones are large, but 1 to 2 μB too high where those are about 2 μB or less. Plain r²SCAN also gives moments, small or large, to many metals that have no magnetic order."], "caution": "Some of these results are doubtful; see the notes after them.", "structure": {"cell": {"a": 4.909, "b": 5.134, "c": 7.293}, "sites": [["Nb", "4e", 0, 0.25, 0.6271], ["V", "4c", 0.25, 0.25, 0.25], ["Ga", "4a", 0, 0, 0]], "relaxed_in": "r²SCAN", "starting_structure": "a calculated one from the Alexandria database"}, "values": {"magnetic_order": "antiferromagnetic", "kind_of_order_is_decided_in_this_method": true, "net_moment_μB_per_formula_unit": 0.0, "site_moments_μB": {"V": [0.69, -0.69]}, "list_of_orders": [{"order": "the ground state's order (spins opposed in all of the V–V pairs at 2.45 Å and none at 4.45 Å)", "energy_meV_per_magnetic_atom": -7.4}, {"order": "spins opposed in all of the V–V pairs at 2.45 Å and all at 4.45 Å (0.5 μB on V)", "energy_meV_per_magnetic_atom": -2.9}, {"order": "no moments", "energy_meV_per_magnetic_atom": 0}]}, "ground_state": {"method": "r²SCAN", "program": "dft", "energy_above_hull_meV_per_atom": 73}, "notes_on_the_results": {"notes": ["By their coarse meshes of k-points, the list's energies can be several meV off.", "Spins are opposed in all of the V–V pairs at 2.45 Å. The spins form alternating (100) layers, 2.5 Å apart. DFT often gives a metal weak moments that the real one lacks, so this one's may not be real.", "This is the lowest state found from ten collinear starts. The list's distances and energies, per V, are from rougher runs with fewer k-points, on the structure relaxed from parallel spins. With the two compared states relaxed and with the full k-points, this state lies 8.0 meV per V below the state without moments."]}}